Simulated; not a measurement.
{"title": "Electromigration barriers: the Sc adatom on Al3Sc(111)", "crystal": {"formula": "Al3Sc", "structure": "L12", "space group": "Pm-3m (221)", "r²SCAN conventional cell's edges in Å, and its angles": [4.087, 4.087, 4.087, 90.0, 90.0, 90.0]}, "face": "An ideal cut, bare and relaxed, with no search for a reconstruction or segregation. It has Al and Sc outermost. Of the 5 densest lattice planes that were compared, this has the lowest r²SCAN surface energy, as the mean of a cut's two sides.", "method": "Plane-wave PAW DFT, in a periodic slab of 60 atoms, 9.6 Å thick, with its lowest layers held, about 15 Å of vacuum and a dipole correction, at the perfect crystal's lattice at 0 K, with no spin–orbit coupling or zero-point energy. The learned potential PET-MAD proposed the starting structures, and gives none of the values. Structures and vibrations are r²SCAN's, without spin, with 0.25 eV of Gaussian smearing and k-points about 0.21 Å⁻¹ apart. Energies are single points on an interpolated mesh that is twice as fine, extrapolated from 0.15 eV of smearing to none, each with a search for lower electronic and magnetic states at 0.36 Å⁻¹. PBEsol and RPBE take those structures, scaled to their own volumes of the crystal. The smooth cutoff's middle is 360 eV in r²SCAN and 360 eV in the others. The vibrations of form 2 were run separately, in 1 minute on an H100, and aren't among its listed runs.", "lab_check": "This method missed its lab check. The main method differed from 11 measured barriers of a metal's own adatom, on faces of Al, Cu, Ir, Rh and W, by 22% on average (9 too high), and gave no value for 1 more. Our limit for passing is 20%. Vacancies, formation energies and compounds' faces are unchecked.", "our_tests": "In r²SCAN, on pure metals, larger slabs moved 47 defects' easiest barriers on average by 5% of their mean size (0.29 eV at most, and 8 by over 10%), their formation energies by 10% (0.22 eV, and 22), and 39 activation energies by 4% (0.28 eV, and 7). Denser k-points moved barriers and activation energies by under 1% on average, and δD's prefactor by up to twofold. Compounds' faces weren't tested so. A search can miss a lower form or route. ", "about": "As this defect travels it carries 1 Sc atom with it. A migration barrier is the highest saddle of the lowest route found on which the defect advances without end, over the lowest form that has the same atoms, which needn't lie on that route. How much it carries depends on its number too, so the activation energy adds its formation energy, with atoms taken from or given to the bulk. That is an effective energy at 300 °C, with the chemical potentials that the bulk's single defects set at the exact composition. δD is its number per area in equilibrium, with its vibrations' entropy, times its diffusion coefficient and an atom's volume, on a terrace with no steps or thermal expansion. Neither δD nor the activation energy is given where it forms for under 0.15 eV in this slab, since a face with so cheap a defect wouldn't stay as it was cut. Rates are from classical harmonic transition-state theory, with the forms in equilibrium with each other, and are poor for barriers under about 0.15 eV. All methods use r²SCAN's vibrations of all the free atoms, in which any mode under 0.8 THz counts as that, but for a saddle's unstable one. Diffusion is that of a walk on the listed hops. A hop with no prefactor of its own takes that of r²SCAN's limiting one, and a form with no vibrations of its own takes the entropy of r²SCAN's lowest. The walk's count of parallel paths can be threefold off. The temperatures stand for a working chip, an accelerated test and the hottest step in making its wiring, at zero pressure. The current's force isn't calculated here. Lengths are in Å, volumes in Å³, charges in e and moments in μB. Bader charges are rough, and are left out where the program found their basins unstable.", "search": {"about": "The potential tried the extra atom's hops, alone and in exchange with a neighbour. The defect could have at most two further misplaced atoms or empty sites, within about 5 Å, and no deeper than 1.6 Å. It sought no saddle over 7 eV. r²SCAN screened the likely hops by single points, and refined the lowest routes by climbing-image elastic bands.", "on the potential": {"forms": 8, "elastic bands": 53}, "in r²SCAN": {"single points": 16, "relaxations": 2, "elastic bands": 1}}, "supercell": [[0.0, -10.0102, 0.0], [8.6691, 5.0051, 0.0], [0.0, 0.0, 24.0]], "top layers of the clean face, in r²SCAN": {"Al": {"mean Bader charge": -0.37}, "Sc": {"mean Bader charge": 1.32}}, "forms, with energies over each method's lowest": [{"form": 1, "energy, eV": {"r²SCAN": 0.0, "PBEsol": 0.0, "RPBE": 0.0}, "in r²SCAN": {"parts": [{"part": "Sc adatom", "height over the top": 1.83, "straight beneath": "Sc, 4.3 down", "neighbours": {"Al": "3 at 2.72"}, "Bader charge": 0.99}], "structure": {"elements, in order": "Al18Sc6Al27Sc10", "positions": [[4.3345, -5.8393, 6.5], [5.7794, 1.6684, 6.5], [7.2242, 4.1709, 6.5], [1.4449, -7.5076, 8.8594], [2.8897, 0.0, 8.8594], [4.3345, 2.5025, 8.8594], [7.2242, -0.8342, 6.5], [0.0, -8.3418, 6.5], [1.4448, -5.8393, 6.5], [4.3345, -2.5026, 8.8594], [5.7794, -5.0051, 8.8594], [7.2242, -2.5026, 8.8594], [1.4449, -0.8342, 6.5], [2.8897, -3.3367, 6.5], [4.3345, -0.8342, 6.5], [7.2242, 2.5025, 8.8594], [0.0, -5.0051, 8.8594], [1.4448, -2.5026, 8.8594], [2.8897, 1.6684, 6.5], [0.0, 0.0, 8.8594], [5.7794, -3.3367, 6.5], [2.8897, -5.0051, 8.8594], [0.0, -3.3367, 6.5], [5.7794, 0.0, 8.8594], [4.3289, 0.8374, 11.2354], [2.8896, -6.6799, 11.2353], [1.4504, 0.8374, 11.2353], [4.3584, -5.8377, 13.6194], [5.7926, 1.6887, 13.6195], [7.2214, 4.1694, 13.6401], [1.2453, -7.3926, 15.9669], [2.8894, -0.2307, 15.9652], [4.5341, 2.6178, 15.9647], [7.2325, -4.173, 11.2252], [5.777, -1.6603, 11.2249], [4.3286, -4.177, 11.2249], [7.2263, -0.8354, 13.6401], [-0.0137, -8.3214, 13.62], [1.4203, -5.8379, 13.62], [4.3369, -2.5572, 16.0733], [5.8252, -4.9758, 16.0726], [7.1755, -2.477, 16.0723], [1.4508, -4.1771, 11.2251], [0.0022, -1.6602, 11.225], [7.216, 0.8321, 11.2249], [1.4552, -0.8558, 13.6197], [2.8895, -3.3336, 13.6404], [4.3235, -0.8559, 13.6197], [7.2726, 2.5279, 16.0729], [-0.0463, -4.9758, 16.0723], [1.4422, -2.5573, 16.0731], [5.7841, 3.3395, 11.2447], [2.8895, 1.6683, 13.6394], [0.0581, 0.0339, 15.964], [-0.0049, -6.6707, 11.2448], [5.7792, -3.3367, 13.5389], [2.8897, -5.073, 15.9639], [2.8896, -1.674, 11.2448], [-0.0001, -3.3367, 13.5389], [5.7205, 0.0343, 15.9638], [2.8917, 1.6675, 17.915]]}}}, {"form": 2, "energy, eV": {"r²SCAN": 0.13, "PBEsol": 0.08, "RPBE": 0.11}, "in r²SCAN": {"parts": [{"part": "Sc adatom", "height over the top": 1.96, "straight beneath": "Sc, 6.8 down", "neighbours": {"Al": "3 at 2.72"}}], "its vibrations' entropy over form 1's, in k": 0.7, "its share of these defects at 300 °C": 0.13}}], "hops, with energies likewise": [{"hop": 1, "from form": 2, "to form": 1, "moves": ["Sc goes 3.34 Å"], "saddle, eV": {"r²SCAN": 0.53, "PBEsol": 0.44, "RPBE": 0.48}, "r²SCAN Vineyard prefactor from form 1, THz": 40.0}], "directions": {"in any direction": {"the hops in one period of r²SCAN's route, each in some orientation and sense": [1, 1], "limiting hop": {"r²SCAN": 1, "PBEsol": 1, "RPBE": 1}, "migration barrier, eV": {"r²SCAN": 0.53, "PBEsol": 0.44, "RPBE": 0.48, "spread": "0.09 eV, or 18% of their mean size"}, "activation energy, with its formation, eV": {"r²SCAN": 2.15, "PBEsol": 2.09, "RPBE": 1.98, "spread": "0.17 eV, or 8% of their mean size"}, "rates": {"r²SCAN unstable mode, i THz": 2.2, "r²SCAN Vineyard prefactor from form 1, in the fixed cell, THz": 40.0, "log10 of the passages over one such saddle each way, per second, over the number of defects in the lowest form": {"100 °C": {"r²SCAN": 6.4, "PBEsol": 7.6, "RPBE": 7.2, "spread": 1.2}, "300 °C": {"r²SCAN": 8.9, "PBEsol": 9.7, "RPBE": 9.4, "spread": 0.8}, "400 °C": {"r²SCAN": 9.6, "PBEsol": 10.3, "RPBE": 10.0, "spread": 0.7}}}, "log10 of the defect's own diffusion coefficient at 300 °C, in cm²/s": {"r²SCAN": -5.9, "PBEsol": -5.2, "RPBE": -5.4}, "log10 of δD, in cm³/s": {"100 °C": {"r²SCAN": -38.3, "PBEsol": -37.5, "RPBE": -36.0, "spread": 2.3}, "300 °C": {"r²SCAN": -28.2, "PBEsol": -27.6, "RPBE": -26.6, "spread": 1.6}, "400 °C": {"r²SCAN": -25.3, "PBEsol": -24.9, "RPBE": -24.1, "spread": 1.2}}, "limiting saddle, in r²SCAN": {"moving atoms": [{"element": "Sc", "off the straight line": 0.0, "neighbours": {"Al": "1 at 2.50, 2 at 3.25, 2 at 3.43", "Sc": "2 at 3.49"}}], "structure": {"elements, in order": "Al18Sc6Al27Sc10", "positions": [[4.3345, -5.8393, 6.5], [5.7794, 1.6684, 6.5], [7.2242, 4.1709, 6.5], [1.4449, -7.5076, 8.8594], [2.8897, 0.0, 8.8594], [4.3345, 2.5025, 8.8594], [7.2242, -0.8342, 6.5], [0.0, -8.3418, 6.5], [1.4448, -5.8393, 6.5], [4.3345, -2.5026, 8.8594], [5.7794, -5.0051, 8.8594], [7.2242, -2.5026, 8.8594], [1.4449, -0.8342, 6.5], [2.8897, -3.3367, 6.5], [4.3345, -0.8342, 6.5], [7.2242, 2.5025, 8.8594], [0.0, -5.0051, 8.8594], [1.4448, -2.5026, 8.8594], [2.8897, 1.6684, 6.5], [0.0, 0.0, 8.8594], [5.7794, -3.3367, 6.5], [2.8897, -5.0051, 8.8594], [0.0, -3.3367, 6.5], [5.7794, 0.0, 8.8594], [4.3413, 0.8279, 11.202], [2.8876, -6.6644, 11.202], [1.4326, 0.8271, 11.2121], [4.2816, -5.7762, 13.4754], [5.8075, 1.591, 13.4754], [7.1643, 4.1364, 13.7014], [1.5267, -7.4921, 16.2167], [2.9442, 0.0632, 16.2168], [4.4736, 2.5829, 15.4863], [7.232, -4.1718, 11.2544], [5.7847, -1.6634, 11.2515], [4.3458, -4.1453, 11.2141], [7.2439, -0.8553, 13.6548], [-0.0104, -8.3333, 13.6611], [1.4094, -5.8599, 13.6677], [4.3329, -2.4617, 16.1044], [5.802, -5.0144, 16.2567], [7.2874, -2.4659, 16.1079], [1.4518, -4.1688, 11.2515], [0.0032, -1.6612, 11.2544], [7.252, 0.8311, 11.2141], [1.447, -0.8474, 13.6611], [2.8813, -3.3092, 13.6548], [4.2989, -0.8545, 13.6677], [7.2276, 2.5266, 16.257], [0.0346, -5.0271, 16.1042], [1.5082, -2.4661, 16.1078], [5.7901, 3.3429, 11.224], [2.8604, 1.6515, 13.5117], [0.0314, 0.0182, 15.9818], [0.0062, -6.6808, 11.2567], [5.7779, -3.3434, 13.6237], [2.9589, -5.0343, 15.9452], [2.8864, -1.6593, 11.2567], [-0.0065, -3.3347, 13.6238], [5.7887, 0.0745, 15.9451], [4.4716, 2.5807, 17.9837]]}}}}, "for reference, copper's adatom on (111), calculated alike": {"migration barrier, eV": {"r²SCAN": 0.05, "PBEsol": 0.05, "RPBE": 0.05}, "activation energy, with its formation, eV": {"r²SCAN": 0.94, "PBEsol": 0.99, "RPBE": 0.75}}, "run_times": ["r²SCAN relaxation of the crystal, and its stresses in each functional, in the DFT code (4 atoms): 18 s on 16 vCPUs (AMD EPYC).", "r²SCAN relaxation of the clean face in the DFT code (20 atoms): 9 s on 16 vCPUs (AMD EPYC).", "r²SCAN relaxation (60 atoms): 13 s on 16 vCPUs (AMD EPYC).", "r²SCAN single point, with a search for lower electronic states, in the DFT code (60 atoms): 79 s on 16 vCPUs (AMD EPYC).", "PBEsol single point, with a search for lower electronic states, in the DFT code (60 atoms): 48 s on 16 vCPUs (AMD EPYC).", "RPBE single point, with a search for lower electronic states, in the DFT code (60 atoms): 50 s on 16 vCPUs (AMD EPYC).", "r²SCAN vibrations in the DFT code, 3 runs (60 to 61 atoms): 19 to 63 s each on one H200.", "search for forms and paths on a learned potential (61 atoms): 203 s on 16 vCPUs (Intel Xeon).", "r²SCAN single points on proposed structures in the DFT code, 3 runs (61 atoms): 68 to 94 s each on 16 vCPUs (AMD EPYC).", "r²SCAN relaxation, 2 runs (61 atoms): 8 s each on one H200.", "r²SCAN climbing-image elastic band in the DFT code (61 atoms): 19 s on one H100.", "r²SCAN single point, with a search for lower electronic states, in the DFT code, 2 runs (61 atoms): 18 to 19 s each on one H100.", "PBEsol single point, with a search for lower electronic states, in the DFT code, 3 runs (61 atoms): 12 s each on one H200.", "RPBE single point, with a search for lower electronic states, in the DFT code, 2 runs (61 atoms): 12 to 20 s each on one H200.", "r²SCAN single point, with a search for lower electronic states, in the DFT code (61 atoms): 18 s on one H200.", "RPBE single point, with a search for lower electronic states, in the DFT code (61 atoms): 15 s on one H100."]}